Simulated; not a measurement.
{"formula": "Y3ScCSb2", "space_group": "Immm", "property": "electric field gradients and quadrupole couplings", "method": {"name": "r²SCAN", "program": "dft", "known_error": "In our tests on 74 crystals, none a known magnet or with a U, 83 quadrupole couplings lay typically 10% from the measured ones, but small ones can be far off, and in four salts with nearly degenerate d orbitals Fe's Mössbauer splittings were mostly 1.6 to 3 times too large."}, "notes": ["The gradients are for atoms at rest. Vzz is the tensor's principal value of largest size. A coupling is the size of eQVzz/h, for the isotope's tabulated quadrupole moment Q (Stone, IAEA, INDC(NDS)-0833, 2021). A site's number counts its element's sites in the structure's order.", "Spin–orbit coupling is left out, which can move the gradients at and beside Sb. In our tests it moved some heavy elements' by next to nothing, and Bi's in Bi₂Se₃ by over half.", "The gradients are those of the magnetic state, whose order, uneven filling of the orbitals or slight distortion can give a site a gradient or an asymmetry that the structure's symmetry forbids. Where it makes a site's atoms differ, the largest is given. An NQR line leaves out the hyperfine field of that order, which would split it."], "caution": "Some of these results are doubtful; see the notes after them.", "structure": {"cell": {"a": 4.505, "b": 4.737, "c": 15.851}, "sites": [["Y", "2a", 0, 0, 0], ["Y", "4j", 0.5, 0, 0.3399], ["Sc", "2c", 0.5, 0.5, 0], ["C", "2d", 0.5, 0, 0.5], ["Sb", "4j", 0.5, 0, 0.1412]], "relaxed_in": "r²SCAN", "starting_structure": "a calculated one from the Alexandria database"}, "values": {"sites": {"Y1": {"Vzz_1e21_V_per_m2": -24.1, "asymmetry": 0.12}, "Y2": {"Vzz_1e21_V_per_m2": -10.6, "asymmetry": 0.04}, "Sc": {"Vzz_1e21_V_per_m2": -12.7, "asymmetry": 0.12, "isotope": "45Sc", "quadrupole_coupling_size_MHz": 67.4, "highest_NQR_line_MHz": 14.4}, "C": {"Vzz_1e21_V_per_m2": 1.09, "asymmetry": 0.09}, "Sb": {"Vzz_1e21_V_per_m2": 6.51, "asymmetry": 0.14, "Vzz_axis": "along b", "isotope": "121Sb", "quadrupole_coupling_size_MHz": 85.5, "highest_NQR_line_MHz": 25.5}}}, "ground_state": {"method": "r²SCAN", "program": "dft", "energy_above_hull_meV_per_atom": 24, "magnetic_order": "ferromagnetic"}, "notes_on_the_results": {"notes": ["By Löwdin's projections, Sb's p orbital along the axis of Vzz holds 1.31 electrons, and the two across it 1.34 each on average. These counts move charge from anions to cations, so they compare only between sites with like neighbours, and to about 0.03 electron. In our tests an imbalance of under 0.2 electron followed the gradient poorly.", "At Y1, Y2, Sc and C, a coarser mesh of k-points may change the gradient by up to a quarter, or by 0.04 × 10²¹ V/m² where it is small.", "The remaining notes are on the crystal's structure and ground state.", "DFT often gives a metal weak moments that the real one lacks, so this one's may not be real."]}, "run_times": {"this_property": ["r²SCAN single point with electric field gradients, 2 runs (7 atoms, spin-polarised): 49 s (1,125 k-points) and 87 s (2,688 k-points) on 16 vCPUs (AMD EPYC).", "r²SCAN single point (7 atoms, 576 k-points, spin-polarised): 32 s on 16 vCPUs (AMD EPYC).", "Together these used 45 vCPU-minutes."]}}